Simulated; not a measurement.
{"formula": "TlHgVCl4", "space_group": "P2_1/m", "property": "Bader charges", "method": {"name": "r²SCAN+U+rVV10 (U = 1 eV on V), with Bader's analysis of the density", "program": "our DFT code", "known_error": "In our tests on over 100 crystals, our DFT code's and VASP's mean charges of an element differed by 0.01 e in the median, and by about 0.3 e at most, in perchlorates, where our DFT code's match a calculation with all the electrons."}, "notes": ["A Bader charge is not an oxidation state: in a salt it's usually smaller, and in an alloy it also counts how the atoms share the space.", "Our own script averages the atoms' charges, and gives any maximum of the density on a bond between two like atoms of a non-metal or metalloid to those atoms.", "The values leave out spin–orbit coupling.", "The remaining notes are on the crystal's structure and ground state.", "In our tests on five chlorides and bromides, the gap in r²SCAN with a U was up to 1.5 eV too narrow.", "r²SCAN+U+rVV10 can choose the wrong magnetic order, or give one to a crystal that really has none."], "caution": "The crystal's structure or ground state is in some doubt; see the notes after the results.", "values": {"mean_charges_e": {"Tl": 0.76, "Hg": 0.06, "V": 1.72, "Cl": -0.63}, "mean_basin_volumes_Å3": {"Tl": 32.5, "Hg": 37.2, "V": 10.9, "Cl": 32.2}}, "structure": {"cell": {"a": 8.259, "b": 7.021, "c": 7.479, "beta": 105.04}, "sites": [["Tl", "2e", 0.2217, 0.25, 0.3757], ["Hg", "2e", 0.2039, 0.25, 0.9399], ["V", "2e", 0.6882, 0.25, 0.2864], ["Cl", "2e", 0.8385, 0.25, 0.0795], ["Cl", "2e", 0.8718, 0.25, 0.5673], ["Cl", "4f", 0.4775, 0.495, 0.7302]], "relaxed_in": "r²SCAN+U+rVV10 (U = 1 eV on V)", "starting_structure": "a calculated one from the Alexandria database"}, "ground_state": {"method": "r²SCAN+U+rVV10", "program": "our DFT code", "energy_above_hull_meV_per_atom": 175, "magnetic_order": "ferromagnetic", "kind_of_order_is_decided_in_this_method": false}, "notes_on_the_results": {"notes": ["The remaining notes are on the crystal's structure and ground state.", "The crystal's relaxation moved far from the starting structure.", "The magnetic order is undecided, since the lowest states are too close to rank with confidence.", "The gap depends on the order: in r²SCAN+U+rVV10 and on the same k-points, another state, with opposed spins and no net moment, has a gap that is 0.06 eV wider."]}, "run_times": {"this_property": ["Our DFT code, r²SCAN+U+rVV10 single point with Bader charges (14 atoms, 96 k-points, spin-polarised): 63 s on 16 vCPUs (Intel Xeon)."]}}